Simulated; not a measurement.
{"formula": "La3Pd8Zn", "space_group": "R3m", "property": "optical response and colour of a metal", "method": {"name": "r²SCAN", "program": "dft", "known_error": "In our tests on 21 metals, its reflectance near 633 nm missed the measured one by 4 percentage points in the median, but by 19 to 28 in copper, TiN and AuAl₂, and in an earlier test by 38 in VN."}, "notes": ["The spectrum is that of independent particles, without local fields or spin–orbit coupling. The free electrons' damping isn't calculated, but taken as 0.1 eV. The transitions between bands are smeared by 0.1 eV, and their lifetimes, which would smooth peaks and dips, are left out.", "A reflectance is a flat surface's at normal incidence, and the colour is that of its mirror reflection in daylight. They and ε are means over polarisations. The film is free-standing and has that mean ε, and the sunlight is AM1.5G. The sphere is far smaller than the wavelength, and a value for a range is a mean over photon energy. The dip is the lowest clear local minimum from 390 to 750 nm, and its place is only rough.", "r²SCAN misplaces the f levels of La, so the transitions from or to them are unreliable.", "The lowest plasmon is taken as the first energy at which ε₁ rises through zero with an ε₂ under 2, or under 5 if that zero is sharp. The strongest peak of energy loss can lie far higher. Over 8 eV ε₁ often grazes zero, so the plasmon can be many eV wide, and another zero could have counted. Its energy hasn't been tested against measurement."], "values": {"unscreened_plasma_energy_of_free_electrons_eV": 2.57, "least_unscreened_plasma_energy_over_polarisations_eV": 2.25, "polarisation_of_plasmon_and_onset": "across c", "lowest_plasmon_eV": 10.11, "interband_onset_eV": null, "reflectance_percent": {"450 nm": 50, "550 nm": 50, "633 nm": 50, "650 nm": 51}, "permittivity_at_633_nm": {"ε1": 2.5, "ε2": 18}, "dip_in_reflectance": {"wavelength_nm": 610, "reflectance_percent": 49}, "interband_ε2": {"0.5 eV": 55, "0.75 eV": 37, "1 eV": 30, "1.25 eV": 30, "1.5 eV": 29, "2 eV": 18, "3 eV": 15, "5 eV": 8.9}, "colour_CIELAB": {"L*": 77, "a*": -2, "b*": 0, "C*": 2}, "sunlight_absorbed_by_an_opaque_piece_percent": 45, "daylight_through_a_10_nm_film_percent": 23, "width_of_hyperbolic_range_eV": 0.0, "absorption_of_a_small_sphere_in_water_um2_per_um3": {"400 to 700 nm": 14, "700 to 1350 nm": 4.7}, "mean_interband_ε2_from_800_to_2500_nm": 34}, "structure": {"cell": {"a": 5.475, "c": 26.852}, "sites": [["La", "3a", 0, 0, 0], ["La", "3a", 0, 0, 0.1313], ["La", "3a", 0, 0, 0.5259], ["Pd", "3a", 0, 0, 0.3206], ["Pd", "3a", 0, 0, 0.8212], ["Pd", "9b", 0.1663, 0.8337, 0.4044], ["Pd", "9b", 0.1683, 0.8317, 0.9044], ["Zn", "3a", 0, 0, 0.6559]], "relaxed_in": "r²SCAN", "starting_structure": "a calculated one from the Alexandria database"}, "ground_state": {"method": "r²SCAN", "program": "dft", "energy_above_hull_meV_per_atom": 87, "magnetic_order": "none"}, "notes_on_the_results": {"notes": ["The free electrons' plasma energy is 2.57 eV (2.7 across c and 2.3 along c). The plasmon is given for light polarised across c, where the crystal conducts best. That polarisation's ε₁ first rises through zero at 0.63 eV, but with an ε₂ of 39 that is too damped to count as a plasmon. The lowest zero that is sharp, or has little loss, is the plasmon at 10.11 eV.", "For light polarised across c, the ε₂ of the transitions between bands is already over 1 at 0.3 eV, the lowest energy that is looked at, so no onset is given. A clear window, in which it stays under 1 just above the plasmon, is looked for only where the plasmon lies under 5 eV.", "At 633 nm, by axis, ε is 4.0 + 19i across c and −0.46 + 17i along c.", "The absorption of a small sphere of it in water has no strong, clear peak between 0.5 and 5 eV, but rises to 60 μm² per μm³ by 5 eV. The sphere's plasmon needs ε₁ near −3.5 and a small ε₂.", "From 1.63 eV to 1.97 eV, ε₁ is negative for one polarisation and positive for another, and that is the widest of several such stretches. But to count as hyperbolic it has to be larger in size than ε₂ in both, and no such range is 0.05 eV wide. Within that stretch it comes nearest at 1.89 eV, where ε is 3.0 + 19i across c and −3.1 + 18i along c."]}, "run_times": {"this_property": ["r²SCAN single point with independent-particle optics (12 atoms, 256 k-points, 239 bands, k·p interpolation between the k-points): 5.8 min on 4 vCPUs (Intel Xeon)."]}}